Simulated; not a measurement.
{"formula": "V4Cr3Al", "space_group": "P4/mmm", "property": "optical response and colour of a metal", "method": {"name": "r²SCAN", "program": "dft", "known_error": "In our tests on 21 metals, its reflectance near 633 nm missed the measured one by 4 percentage points in the median, but by 19 to 28 in copper, TiN and AuAl₂, and in an earlier test by 38 in VN."}, "notes": ["The spectrum is that of independent particles, without local fields or spin–orbit coupling. The free electrons' damping isn't calculated, but taken as 0.1 eV. The transitions between bands are smeared by 0.1 eV, and their lifetimes, which would smooth peaks and dips, are left out.", "A reflectance is a flat surface's at normal incidence, and the colour is that of its mirror reflection in daylight. They and ε are means over polarisations. The film is free-standing and has that mean ε, and the sunlight is AM1.5G. The sphere is far smaller than the wavelength, and a value for a range is a mean over photon energy.", "These are the figures of the magnetic order that is given, and can change much with that order. The plasma energy and colour can be far off if the moments are false.", "The lowest plasmon is taken as the first energy at which ε₁ rises through zero with an ε₂ under 2, or under 5 if that zero is sharp. The strongest peak of energy loss can lie far higher. Over 8 eV ε₁ often grazes zero, so the plasmon can be many eV wide, and another zero could have counted. Its energy hasn't been tested against measurement.", "The remaining notes are on the crystal's structure and ground state.", "r²SCAN puts the magnetic metals Cr, Fe and Co too low in energy beside many of their compounds, so one that has been made can seem unstable, most of all where that element is among its competing phases.", "r²SCAN can give a metal moments that are too large, or that the real one lacks, and can choose the wrong order."], "values": {"unscreened_plasma_energy_of_free_electrons_eV": 3.57, "least_unscreened_plasma_energy_over_polarisations_eV": 3.48, "polarisation_of_plasmon_and_onset": "none, as they are those of the mean ε", "lowest_plasmon_eV": 18.2, "interband_onset_eV": null, "reflectance_percent": {"450 nm": 60, "550 nm": 56, "633 nm": 54, "650 nm": 53}, "permittivity_at_633_nm": {"ε1": 16, "ε2": 27}, "interband_ε2": {"0.5 eV": 60, "0.75 eV": 46, "1 eV": 35, "1.25 eV": 25, "1.5 eV": 22, "2 eV": 27, "3 eV": 31, "5 eV": 8.1}, "colour_CIELAB": {"L*": 79, "a*": -1, "b*": -4, "C*": 4}, "sunlight_absorbed_by_an_opaque_piece_percent": 43, "daylight_through_a_10_nm_film_percent": 14, "width_of_hyperbolic_range_eV": 0.0, "absorption_of_a_small_sphere_in_water_um2_per_um3": {"400 to 700 nm": 7.2, "700 to 1350 nm": 4.4}, "mean_interband_ε2_from_800_to_2500_nm": 36}, "structure": {"cell": {"a": 4.195, "c": 5.926}, "sites": [["V", "4i", 0, 0.5, 0.2369], ["Cr", "1a", 0, 0, 0], ["Cr", "1b", 0, 0, 0.5], ["Cr", "1c", 0.5, 0.5, 0], ["Al", "1d", 0.5, 0.5, 0.5]], "relaxed_in": "r²SCAN", "starting_structure": "a calculated one from the Alexandria database"}, "ground_state": {"method": "r²SCAN", "program": "dft", "energy_above_hull_meV_per_atom": 96, "magnetic_order": "ferrimagnetic"}, "notes_on_the_results": {"notes": ["The free electrons' plasma energy is 3.57 eV (3.5 across c and 3.8 along c). The mean ε₁ first rises through zero at 1.00 eV, but with an ε₂ of 36 that is too damped to count as a plasmon. The lowest zero that is sharp, or has little loss, is the plasmon at 18.20 eV.", "Up to 8 eV, the mean ε₂ of the transitions between bands has a local peak of 33 at 2.6 eV. It is already over 1 at 0.3 eV, the lowest energy that is looked at, so no onset is given. A clear window, in which it stays under 1 just above the plasmon, is looked for only where the plasmon lies under 5 eV.", "At 633 nm, depending on the polarisation, it reflects 54% across c and 52% along c, a contrast of 2 points.", "The absorption of a small sphere of it in water has no strong, clear peak between 0.5 and 5 eV, but rises to 50 μm² per μm³ by 5 eV. The sphere's plasmon needs ε₁ near −3.5 and a small ε₂.", "From 0.70 eV to 1.01 eV, ε₁ is negative for one polarisation and positive for another, and that is the widest of several such stretches. But to count as hyperbolic it has to be larger in size than ε₂ in both, and no such range is 0.05 eV wide. Within that stretch it comes nearest at 0.84 eV, where ε is 4.2 + 46i across c and −11 + 38i along c."]}, "run_times": {"this_property": ["r²SCAN single point with independent-particle optics (8 atoms, 864 k-points, 120 bands, k·p interpolation between the k-points, spin-polarised): 3.0 min on 4 vCPUs (AMD EPYC)."]}}